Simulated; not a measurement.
{"material": "amorphous SiO₂/largely crystalline HfO₂ with an oxide layer of 50% Li and 50% Ti", "family": "dipole layers between amorphous silica and largely crystalline hafnia", "design": {"dopant": "Li", "codopant": "Ti", "share": 50}, "added_cations_1e14_per_cm2": {"Li": 3.63, "Ti": 3.63}, "method": "Learned potentials made this structure. NEP89 quenched the two films, and PET-MAD relaxed them, and then, with every mass set to 25 u, melted the middle of the stack at 5000 K, held it at 3200 K for 4.5 ps, cooled it to 1400 K in 9 ps and then to 100 K, and relaxed it. r²SCAN at 500 eV (PAW, Γ point, dipole correction) then relaxed it for up to 12 steps, towards 0.12 eV/Å. Atoms tagged 0 stayed where the potentials put them, and those tagged 2 moved as one body. The undoped stacks' and crystalline oxides' values were calculated beforehand in the DFT code, with the same PAW files. A threshold shift is the vacuum step of a blank, which is the same stack with a layer of HfO₂, less this stack's.", "check_against_measurements": "This method missed its check: for six elements, differences between mean shifts were 0.32 V off, where 0.25 was allowed and predicting no change gives 0.44. That supports a large change's direction, and not its size. The other quantities are unchecked. No measured shift was compared for Li. Measured with Ti alone, in other stacks: about +0.25 V for 1 nm of its oxide (Maeng et al., Applied Physics Letters 96, 082905, 2010).", "limits": "There is no silicon channel, gate metal or fixed charge, and the layer was put at the interface by hand. The potentials have no explicit long-range electrostatics. PET-MAD's energies favour large dipoles more than r²SCAN's do, so it probably exaggerates differences between layers. The slab's free faces can set its gap. The melt's height is fixed by an assumed volume for each oxide, which the added thickness mostly repeats.", "note": "This is one small glass. Its step scatters from glass to glass by 0.6 to 1.2 V, depending on the layer, so only the mean of many is a prediction. A state's shares are as the DFT code divides it among the atoms, and another division would give other shares.", "zero_of_the_shifts": "The blank only adds HfO₂ to HfO₂, which should shift nothing, yet its vacuum step lies 0.26 ± 0.05 V from that of the stack with no layer, for an unknown cause. So the zero of these shifts is unsure by about that much, and those from the blank were mostly more negative than the measured ones.", "threshold_shift_of_all_cells_V": {"mean": -0.652, "standard_error": 0.075, "cells": 128, "mean_from_the_stack_with_no_layer": -0.387}, "r2SCAN": {"vacuum_step_hafnia_less_silica_eV": -0.714, "slab_gap_eV": 3.384, "highest_filled_state_shares": {"O": 0.96, "Si": 0.0, "Hf": 0.04, "Ti": 0.0, "Li": 0.0}, "lowest_empty_state_shares": {"O": 0.22, "Si": 0.01, "Hf": 0.04, "Ti": 0.73, "Li": 0.01}, "threshold_shift_V": -0.787, "largest_force_left_eV_per_angstrom": 0.107, "dopants": {"Li": {"effective_coordination_number": 3.25, "oxygen_bond_angstrom": 1.971, "share_of_its_oxygens_on_Si": 0.62, "share_of_its_oxygens_on_Hf": 0.62}, "Ti": {"effective_coordination_number": 4.38, "oxygen_bond_angstrom": 1.875, "share_of_its_oxygens_on_Si": 0.33, "share_of_its_oxygens_on_Hf": 0.67}}, "Si_O_Si_bridges": 40, "oxygens_on_one_Si": 16, "O_O_bonds": 0}, "structure_from_the_learned_potentials": {"cell_angstrom": [10.5, 10.5, 28.0], "elements": "O Si O O O O Si O O O Si O O O Si O O Si O Si O Si O O O Si O Si Si O Si Si O O O O Si O O O O O Si O O O O O Si Si Si Si O O O O O O O O Si O O Si Si Si O O Si O Si O O Hf O Hf Hf Hf Hf O Hf O Hf Hf O O Hf O Hf O Hf O Hf O O Hf O O O Hf O Hf O O O O O O O O O O Hf O O O O O O O O O O O Hf Hf Hf O Hf O O Hf O O O O Hf O Hf O Hf O O O Ti O O Ti O Li O Ti O O O Li O Li O Li Ti O", "tags": "010100001001101001000101011101000010001111011110110101011011111010010011112211221221121212112222111112212221122121222111122212211112121112222121111111111111111111", "positions_angstrom": [[2.121, 7.28, 5.144], [6.092, 9.264, 9.704], [10.264, 1.556, 7.879], [4.899, 0.388, 14.354], [2.691, 8.242, 7.633], [8.355, 8.876, 6.698], [4.831, 10.38, 6.027], [0.05, 10.174, 5.918], [5.923, 1.55, 12.158], [6.27, 8.581, 8.266], [0.687, 0.964, 6.655], [1.856, 8.051, 9.796], [1.358, 2.528, 9.975], [10.127, 7.461, 5.515], [7.114, 8.143, 12.253], [0.096, 8.623, 7.931], [5.405, 4.219, 6.294], [5.784, 4.645, 9.796], [1.073, 3.748, 7.484], [0.381, 2.865, 8.638], [3.674, 9.359, 5.449], [8.58, 3.988, 10.455], [3.021, 3.514, 5.62], [7.153, 8.491, 10.663], [0.8, 4.905, 5.16], [9.171, 4.1, 16.0], [6.548, 6.66, 12.574], [1.122, 0.157, 13.622], [0.868, 6.426, 5.727], [5.555, 3.017, 9.926], [1.425, 3.586, 5.908], [3.498, 0.993, 8.25], [4.831, 1.484, 5.553], [4.603, 10.494, 7.62], [6.325, 0.392, 9.841], [6.742, 6.724, 6.536], [9.913, 8.779, 6.468], [4.023, 2.496, 7.852], [3.085, 0.302, 9.679], [8.994, 7.265, 17.939], [6.613, 1.893, 15.29], [4.988, 4.684, 13.482], [6.857, 8.356, 6.78], [0.171, 3.059, 12.347], [2.799, 9.21, 11.821], [7.96, 2.467, 10.637], [7.377, 4.884, 9.825], [1.055, 6.288, 7.346], [7.791, 6.712, 16.985], [5.102, 5.961, 12.45], [1.317, 7.613, 8.236], [9.757, 2.377, 13.567], [0.813, 2.128, 5.505], [6.131, 9.302, 12.878], [2.126, 0.716, 7.398], [1.395, 0.827, 12.125], [2.818, 3.027, 12.37], [6.137, 9.443, 5.784], [9.016, 4.814, 11.775], [8.571, 8.209, 12.88], [3.048, 9.239, 10.24], [9.732, 3.797, 9.31], [0.638, 6.539, 11.981], [5.452, 5.758, 6.907], [6.455, 1.835, 10.651], [3.242, 7.932, 6.116], [4.287, 6.706, 6.3], [4.589, 8.766, 10.084], [4.372, 2.923, 6.309], [5.309, 5.519, 8.514], [1.509, 2.38, 11.629], [8.405, 1.65, 13.168], [9.33, 3.758, 14.405], [4.321, 5.885, 17.224], [2.493, 3.268, 20.835], [4.243, 4.682, 21.321], [4.127, 9.118, 13.393], [9.656, 2.863, 18.741], [4.243, 9.93, 21.334], [5.997, 5.794, 21.041], [5.719, 8.864, 18.484], [9.492, 3.265, 20.839], [0.743, 4.68, 21.321], [2.49, 0.516, 18.688], [10.154, 6.532, 14.571], [2.493, 0.542, 21.038], [9.483, 9.132, 18.579], [4.242, 8.556, 22.806], [9.198, 8.548, 14.814], [7.739, 3.307, 22.794], [4.783, 1.318, 16.295], [3.8, 2.746, 15.077], [9.494, 2.014, 22.423], [2.492, 8.516, 20.851], [4.239, 3.31, 22.792], [0.744, 9.928, 21.334], [8.037, 5.184, 16.378], [1.443, 7.836, 16.192], [1.481, 4.771, 14.009], [1.313, 5.857, 15.77], [6.304, 1.776, 17.773], [7.745, 4.68, 21.324], [0.742, 6.114, 22.852], [7.682, 7.585, 15.651], [4.244, 0.871, 22.851], [5.99, 3.27, 20.837], [5.99, 8.518, 20.851], [0.57, 4.372, 19.294], [7.583, 9.473, 19.133], [0.744, 0.87, 22.853], [0.746, 3.309, 22.792], [7.901, 10.229, 14.814], [2.493, 7.261, 22.43], [1.14, 2.056, 18.509], [7.748, 6.114, 22.855], [9.493, 0.537, 21.043], [5.995, 0.543, 21.041], [0.859, 9.841, 19.133], [9.026, 0.975, 18.483], [3.71, 2.217, 18.101], [0.082, 4.509, 16.644], [9.494, 5.792, 21.037], [9.491, 8.514, 20.85], [4.243, 6.115, 22.85], [6.011, 3.478, 18.638], [7.742, 9.928, 21.336], [5.993, 2.018, 22.422], [5.536, 4.336, 16.882], [2.378, 3.731, 18.737], [7.856, 4.045, 19.101], [6.325, 6.876, 17.783], [2.494, 2.019, 22.42], [4.244, 10.053, 19.252], [2.492, 5.794, 21.036], [2.467, 10.078, 14.329], [2.386, 5.363, 17.586], [7.869, 0.734, 16.741], [7.743, 0.869, 22.856], [9.495, 7.26, 22.43], [0.743, 8.556, 22.806], [5.995, 7.263, 22.432], [3.946, 7.903, 17.65], [7.738, 8.554, 22.808], [3.974, 7.08, 12.683], [2.97, 8.766, 16.226], [3.392, 5.538, 15.41], [4.165, 8.153, 15.1], [6.793, 0.758, 13.765], [8.829, 2.695, 16.747], [4.228, 1.773, 13.033], [9.383, 9.667, 16.659], [3.29, 4.108, 14.053], [4.929, 5.325, 10.976], [6.01, 10.054, 16.92], [4.305, 4.686, 19.146], [6.087, 3.934, 15.088], [0.312, 1.412, 14.378], [10.307, 8.291, 12.066], [0.132, 9.408, 13.583], [2.343, 7.172, 11.698], [10.379, 5.395, 12.977], [3.097, 0.046, 16.837]]}, "structure_after_r2SCAN": {"cell_angstrom": [10.5, 10.5, 28.0], "elements": "O Si O O O O Si O O O Si O O O Si O O Si O Si O Si O O O Si O Si Si O Si Si O O O O Si O O O O O Si O O O O O Si Si Si Si O O O O O O O O Si O O Si Si Si O O Si O Si O O Hf O Hf Hf Hf Hf O Hf O Hf Hf O O Hf O Hf O Hf O Hf O O Hf O O O Hf O Hf O O O O O O O O O O Hf O O O O O O O O O O O Hf Hf Hf O Hf O O Hf O O O O Hf O Hf O Hf O O O Ti O O Ti O Li O Ti O O O Li O Li O Li Ti O", "tags": "010100001001101001000101011101000010001111011110110101011011111010010011112211221221121212112222111112212221122121222111122212211112121112222121111111111111111111", "positions_angstrom": [[2.121, 7.28, 5.144], [6.05, 9.197, 9.714], [10.264, 1.556, 7.879], [4.671, 0.246, 14.223], [2.691, 8.242, 7.633], [8.355, 8.876, 6.698], [4.831, 10.38, 6.027], [0.05, 10.174, 5.918], [5.816, 1.486, 12.097], [6.27, 8.581, 8.266], [0.687, 0.964, 6.655], [1.824, 8.003, 9.785], [1.32, 2.464, 9.957], [10.127, 7.461, 5.515], [6.953, 7.98, 12.226], [0.096, 8.623, 7.931], [5.405, 4.219, 6.294], [5.741, 4.558, 9.752], [1.073, 3.748, 7.484], [0.381, 2.865, 8.638], [3.674, 9.359, 5.449], [8.521, 3.901, 10.411], [3.021, 3.514, 5.62], [7.067, 8.353, 10.65], [0.8, 4.905, 5.16], [8.882, 3.863, 15.897], [6.365, 6.509, 12.537], [0.952, -0.001, 13.565], [0.868, 6.426, 5.727], [5.542, 2.924, 9.847], [1.425, 3.586, 5.908], [3.498, 0.993, 8.25], [4.831, 1.484, 5.553], [4.603, 10.494, 7.62], [6.319, 0.308, 9.84], [6.742, 6.724, 6.536], [9.913, 8.779, 6.468], [4.023, 2.496, 7.852], [3.08, 0.283, 9.673], [8.703, 6.987, 17.782], [6.367, 1.684, 15.205], [4.782, 4.546, 13.455], [6.857, 8.356, 6.78], [-0.024, 2.869, 12.254], [2.724, 9.157, 11.773], [7.927, 2.378, 10.595], [7.332, 4.796, 9.763], [1.055, 6.288, 7.346], [7.498, 6.473, 16.806], [4.922, 5.806, 12.405], [1.317, 7.613, 8.236], [9.587, 2.184, 13.488], [0.813, 2.128, 5.505], [5.965, 9.151, 12.818], [2.126, 0.716, 7.398], [1.273, 0.692, 12.085], [2.654, 2.926, 12.33], [6.137, 9.443, 5.784], [8.878, 4.722, 11.749], [8.408, 8.018, 12.845], [3.012, 9.209, 10.208], [9.716, 3.778, 9.306], [0.505, 6.447, 11.955], [5.452, 5.758, 6.907], [6.417, 1.76, 10.617], [3.242, 7.932, 6.116], [4.287, 6.706, 6.3], [4.535, 8.706, 10.044], [4.372, 2.923, 6.309], [5.309, 5.519, 8.514], [1.366, 2.25, 11.601], [8.267, 1.399, 13.092], [9.11, 3.54, 14.314], [4.039, 5.615, 17.185], [2.16, 2.911, 20.73], [3.911, 4.325, 21.216], [3.964, 8.965, 13.362], [9.343, 2.58, 18.634], [3.91, 9.572, 21.23], [5.665, 5.437, 20.936], [5.418, 8.609, 18.351], [9.159, 2.907, 20.734], [0.41, 4.323, 21.216], [2.173, 0.231, 18.599], [9.923, 6.344, 14.514], [2.16, 0.185, 20.934], [9.178, 8.834, 18.484], [3.909, 8.198, 22.701], [9.03, 8.343, 14.767], [7.406, 2.95, 22.689], [4.491, 1.085, 16.193], [3.556, 2.571, 15.01], [9.161, 1.656, 22.318], [2.16, 8.159, 20.746], [3.907, 2.953, 22.687], [0.411, 9.571, 21.23], [7.71, 4.935, 16.202], [1.147, 7.626, 16.107], [1.242, 4.576, 13.976], [1.044, 5.635, 15.738], [5.998, 1.511, 17.654], [7.412, 4.323, 21.22], [0.41, 5.757, 22.747], [7.442, 7.382, 15.492], [3.911, 0.514, 22.746], [5.658, 2.913, 20.732], [5.658, 8.16, 20.746], [0.25, 4.063, 19.189], [7.272, 9.172, 19.029], [0.411, 0.513, 22.748], [0.413, 2.952, 22.687], [7.684, 10.027, 14.747], [2.161, 6.904, 22.325], [0.826, 1.766, 18.377], [7.416, 5.757, 22.75], [9.16, 0.18, 20.938], [5.662, 0.185, 20.936], [0.552, 9.542, 19.028], [8.706, 0.702, 18.393], [3.417, 1.932, 18.02], [-0.238, 4.315, 16.568], [9.162, 5.435, 20.932], [9.159, 8.156, 20.745], [3.91, 5.758, 22.745], [5.682, 3.177, 18.56], [7.409, 9.57, 21.232], [5.661, 1.661, 22.317], [5.243, 4.073, 16.818], [2.058, 3.434, 18.633], [7.522, 3.746, 19.01], [6.033, 6.643, 17.598], [2.161, 1.662, 22.316], [3.933, 9.754, 19.152], [2.159, 5.437, 20.931], [2.26, 9.864, 14.286], [2.085, 5.072, 17.498], [7.581, 0.491, 16.65], [7.411, 0.512, 22.751], [9.162, 6.903, 22.325], [0.411, 8.198, 22.701], [5.662, 6.906, 22.327], [3.636, 7.63, 17.569], [7.406, 8.197, 22.703], [3.786, 6.92, 12.591], [2.711, 8.513, 16.141], [3.135, 5.377, 15.364], [3.95, 7.951, 15.031], [6.617, 0.581, 13.689], [8.546, 2.453, 16.642], [4.098, 1.678, 12.903], [9.124, 9.424, 16.59], [3.08, 3.96, 14.012], [4.829, 5.149, 10.934], [5.724, 9.797, 16.797], [3.978, 4.393, 19.063], [5.893, 3.732, 15.039], [0.173, 1.268, 14.322], [10.093, 8.164, 12.001], [-0.077, 9.278, 13.51], [2.187, 7.109, 11.605], [10.218, 5.288, 12.929], [2.834, -0.219, 16.763]]}, "run_times": ["melt and quench of 2 cells with the learned potential PET-MAD, 64 runs (162 atoms): 2,114 to 5,623 s each on 4 vCPUs (AMD EPYC, Intel Xeon).", "r²SCAN relaxation, 128 runs (162 atoms): 72 to 1,006 s each on 16 vCPUs (AMD EPYC, Intel Xeon).", "HSE06 single point, 4 runs (162 atoms): 407 to 1,090 s each on 16 vCPUs (AMD EPYC, Intel Xeon)."]}